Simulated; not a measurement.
{"formula": "FePd6Au2", "space_group": "C2/m", "property": "band gap", "method": {"name": "HSE06, without phonons or spin–orbit coupling", "program": "dft", "known_error": "In our tests HSE06 closed several narrow gaps, of up to 0.3 eV, and an optical one of 0.75 eV. A zero can also be false where the real crystal has a lower symmetry."}, "notes": ["The remaining notes are on the crystal's structure and ground state.", "r²SCAN puts the magnetic metals Cr, Fe and Co too low in energy beside many of their compounds, so one that has been made can seem unstable, most of all where that element is among its competing phases.", "r²SCAN can give a metal moments that are too large, or that the real one lacks, and can choose the wrong order."], "values": {"band_gap_eV": 0.0}, "structure": {"cell": {"a": 8.744, "b": 3.96, "c": 8.309, "beta": 107.43}, "sites": [["Fe", "2a", 0, 0, 0], ["Pd", "4i", 0.0005, 0, 0.6722], ["Pd", "4i", 0.3346, 0, 0.1074], ["Pd", "4i", 0.335, 0, 0.4446], ["Au", "4i", 0.3343, 0, 0.7793]], "relaxed_in": "r²SCAN", "starting_structure": "a calculated one from the Alexandria database"}, "ground_state": {"method": "r²SCAN", "program": "dft", "energy_above_hull_meV_per_atom": 19, "band_gap_eV": 0.0, "band_gap_with_spin_orbit_eV": 0.0, "magnetic_order": "ferromagnetic"}, "notes_on_the_results": {"notes": ["Neither spin has a gap at the Fermi level in HSE06."]}, "run_times": {"this_property": ["HSE06 single point with band energies (9 atoms, 144 k-points, bands at 14 k-points, spin-polarised): 81 s on 16 vCPUs (AMD EPYC).", "HSE06 single point (9 atoms, 144 k-points, spin-polarised): 71 s on 16 vCPUs (AMD EPYC).", "Together these used 41 vCPU-minutes."]}}